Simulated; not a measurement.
{"formula": "Sr4Nb3O10(PO4)", "space_group": "P1", "property": "relaxed structure and formation energy", "method": {"name": "r²SCAN", "program": "dft", "known_error": "On oxides and halides in our tests, it missed measured formation enthalpies by 0.07 eV per atom and volumes by 1% on average. Its competing phases and elements may have used any of our builds. Put on one zero, their energies agreed within 0.13 meV per atom in nine of ten, but about one magnetic run in fifty ended in another state."}, "notes": ["A learned potential took the relaxation's first steps, and DFT finished it. No distortion of lower symmetry was looked for, except any that an order of spins or orbitals brings, so the crystal may be unstable against one.", "The hull is built from a list of measured and predicted phases of these elements, in the same method. Most of those were relaxed by a learned potential and then loosely by DFT, which in a few left the potential's cell as it was.", "In our tests the cohesive energies of 22 transition metals missed by 0.4 eV per atom on average, and a compound carries its elements' errors in proportion.", "A label such as Sr1 counts that element's sites, in the structure's order.", "The gap in r²SCAN is typically 20 to 30% too narrow, by our tests."], "values": {"formation_energy_eV_per_atom": -3.112, "energy_above_hull_meV_per_atom": 63, "cohesive_energy_eV_per_atom": 6.28, "band_gap_eV": 2.51, "gap_is_direct": false, "least_direct_gap_eV": 3.17, "density_g_per_cm3": 4.88, "volume_Å3_per_atom": 13.66, "magnetic_order": "none", "dimensions_of_bonding": 3, "is_polar": true, "nearest_neighbours_Å": {"P–O": 1.51, "Nb–O": 1.81, "Sr–O": 2.44}, "neighbours": {"Sr1": "12 O at 2.53 to 3.30 Å [distorted SrO₁₂ cuboctahedron]", "Sr2": "11 O at 2.59 to 3.14 Å [1 more O at 3.31 Å]", "Sr3": "8 O (6 at 2.46 to 2.62 and 2 at 3.17 to 3.26 Å) [2 more O at 3.73 to 3.74 Å]", "Sr4": "8 O at 2.44 to 2.85 Å [2 more O at 3.43 to 3.49 Å]", "Nb1, Nb2 and Nb3": "6 O at 1.81 to 2.22 Å [NbO₆ octahedron, uneven bonds, angles 77 to 103°]", "P": "4 O (1 at 1.51, 2 at 1.54 and 1 at 1.59 Å)", "O1 and O8": "2 Nb at 1.94 to 2.16 Å (156 to 169° apart) and 3 Sr at 2.56 to 3.14 Å", "O2": "2 Nb at 1.92 and 2.18 Å (168° apart) and 3 Sr (1 at 2.70, 1 at 2.90 and 1 at 3.00 Å)", "O3": "2 Nb at 1.96 and 2.15 Å (165° apart) and 3 Sr (1 at 2.59, 1 at 3.17 and 1 at 3.26 Å)", "O4 and O5": "1 P at 1.54 Å and 3 Sr at 2.44 to 2.68 Å", "O6": "1 P at 1.59 Å, 1 Nb at 2.09 Å (P–O–Nb 135°) and 2 Sr at 2.66 and 2.68 Å", "O7 and O12": "1 Nb at 1.81 to 1.84 Å and 3 Sr at 2.46 to 3.03 Å", "O9": "2 Nb at 1.92 and 2.18 Å (163° apart) and 4 Sr (2 at 2.65 to 2.71 and 2 at 3.10 to 3.30 Å)", "O10 and O11": "2 Nb (1 at 1.87 to 1.91 and 1 at 2.16 to 2.22 Å) (160 to 175° apart) and 2 Sr at 2.63 to 2.79 Å", "O13": "1 Nb at 1.83 Å and 3 Sr (1 at 2.51, 1 at 2.53 and 1 at 2.64 Å)", "O14": "1 P at 1.51 Å and 2 Sr at 2.53 and 2.65 Å"}, "shortest_distances_of_other_pairs_Å": {"Sr–P": 3.13, "Sr–Nb": 3.39, "Sr–Sr": 3.85}, "lowest_mixture_of_other_formulas": [{"formula": "Sr2Nb2O7", "space_group": "Cmc2_1", "share_of_atoms": 0.5, "formation_energy_eV_per_atom": -3.201, "structure_is_from": "the Materials Project"}, {"formula": "Sr3(PO4)2", "space_group": "R-3m", "share_of_atoms": 0.295, "formation_energy_eV_per_atom": -3.162, "structure_is_from": "the Materials Project"}, {"formula": "SrNb2O6", "space_group": "P2_1/c", "share_of_atoms": 0.204, "formation_energy_eV_per_atom": -3.131, "structure_is_from": "the Materials Project"}], "energy_above_that_mixture_meV_per_atom": 63}, "structure": {"cell": {"a": 4.076, "b": 5.677, "c": 13.172, "alpha": 95.17, "beta": 97.86, "gamma": 90.86}, "sites": [["Sr", "1a", 0, 0, 0], ["Sr", "1a", 0.1243, 0.5547, 0.2395], ["Sr", "1a", 0.2795, 0.0986, 0.5545], ["Sr", "1a", 0.8259, 0.6455, 0.7341], ["Nb", "1a", 0.5157, 0.4925, 0.0152], ["Nb", "1a", 0.6071, 0.0441, 0.2371], ["Nb", "1a", 0.7543, 0.5875, 0.4594], ["P", "1a", 0.2827, 0.1393, 0.7929], ["O", "1a", 0.0474, 0.4723, 0.027], ["O", "1a", 0.1327, 0.0244, 0.2225], ["O", "1a", 0.2208, 0.5827, 0.4385], ["O", "1a", 0.3169, 0.3544, 0.7313], ["O", "1a", 0.3655, 0.9166, 0.7264], ["O", "1a", 0.4671, 0.1961, 0.9069], ["O", "1a", 0.5308, 0.6981, 0.9185], ["O", "1a", 0.5932, 0.2045, 0.1085], ["O", "1a", 0.5918, 0.7195, 0.1338], ["O", "1a", 0.6673, 0.3316, 0.32], ["O", "1a", 0.6811, 0.8179, 0.3364], ["O", "1a", 0.7689, 0.3537, 0.5476], ["O", "1a", 0.7776, 0.8384, 0.5575], ["O", "1a", 0.9336, 0.0892, 0.8139]], "relaxed_in": "r²SCAN", "before_relaxation": {"source": "a calculated one from the Alexandria database", "space_group": "P1", "cell": {"a": 4.136, "b": 5.762, "c": 13.376, "alpha": 94.89, "beta": 97.48, "gamma": 91.12}, "sites": [["Sr", "1a", 0, 0, 0], ["Sr", "1a", 0.1244, 0.5591, 0.2404], ["Sr", "1a", 0.2746, 0.105, 0.5574], ["Sr", "1a", 0.8154, 0.6506, 0.7338], ["Nb", "1a", 0.5197, 0.4898, 0.0163], ["Nb", "1a", 0.6044, 0.0442, 0.2362], ["Nb", "1a", 0.7552, 0.5908, 0.4584], ["P", "1a", 0.2793, 0.1385, 0.7942], ["O", "1a", 0.0528, 0.4673, 0.028], ["O", "1a", 0.1328, 0.0209, 0.2221], ["O", "1a", 0.216, 0.5827, 0.4376], ["O", "1a", 0.2999, 0.3557, 0.7332], ["O", "1a", 0.3676, 0.9232, 0.7254], ["O", "1a", 0.4675, 0.1951, 0.9056], ["O", "1a", 0.5461, 0.6947, 0.919], ["O", "1a", 0.5955, 0.195, 0.1062], ["O", "1a", 0.595, 0.7129, 0.1345], ["O", "1a", 0.6654, 0.3299, 0.3186], ["O", "1a", 0.6772, 0.8142, 0.3351], ["O", "1a", 0.7607, 0.3552, 0.5468], ["O", "1a", 0.7736, 0.8413, 0.5564], ["O", "1a", 0.9376, 0.0747, 0.8167]]}}, "notes_on_the_results": {"notes": ["Through its 8 to 12 O, each Sr shares faces with 0 to 4 Sr and 0 to 6 Nb, edges with 0 to 7 Sr, 0 to 4 Nb and 0 to 1 P, and corners with 1 to 7 Sr, 0 to 1 Nb and 0 to 3 P. Through its 6 O, Nb1 shares faces with 5 Sr, an edge with 1 Sr, and corners with 1 Sr, 4 Nb (Nb–O–Nb 156 to 169°) and 1 P. Through its 6 O, Nb2 shares faces with 5 Sr, an edge with 1 Sr, and corners with 6 Nb (Nb–O–Nb 156 to 175°). Through its 6 O, Nb3 shares faces with 2 Sr, edges with 5 Sr, and corners with 4 Nb (Nb–O–Nb 160 to 175°). Through its 4 O, P shares edges with 3 Sr, and corners with 4 Sr and 1 Nb.", "The formation energy is relative to fcc Sr (ferromagnetic in r²SCAN, unlike the real metal; the moments lower that metal by about 8 meV per Sr atom), bcc Nb, black P (measured enthalpies usually start from red P or else from white P, which lies higher) and O₂ molecules.", "Another structure of this formula, one from the Materials Project in space group P1 too but with its atoms arranged differently, lies 22 meV per atom above the crystal.", "No moments survive from a start with parallel spins.", "The band gap is indirect, from the zone-boundary point k = (0.5, 0, −0.5) to Γ. The least direct gap lies at Γ. Here k is in the reciprocal axes of the conventional cell."]}, "run_times": {"relaxation_and_ground_state": ["The learned potential PET-MAD, first guess at the structure, which DFT may not use (22 atoms): 19 s on 4 vCPUs (AMD EPYC).", "r²SCAN single point, 2 runs (22 atoms): 14 s (36 k-points, spin-polarised) and 25 s (140 k-points) on 16 vCPUs (AMD EPYC).", "r²SCAN relaxation (22 atoms, 36 k-points, 9 steps): 20 s on 16 vCPUs (AMD EPYC).", "r²SCAN single point with band energies, 2 runs (22 atoms, 36 k-points): 14 s (bands at 37 k-points) and 22 s (bands at 126 k-points) on 16 vCPUs (AMD EPYC).", "Together these used 27 vCPU-minutes."]}}